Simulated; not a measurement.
{"formula": "RbCuICl6", "space_group": "C2", "property": "band gap", "method": {"name": "HSE06, without phonons or spin–orbit coupling, but for the values that name the coupling", "program": "dft", "known_error": "In our tests on 44 magnetic insulators of 3d metals, HSE06 missed the measured gap, mostly an edge of absorption, by 0.7 eV on average, and was usually too wide."}, "notes": ["Whether the gap is direct is judged in the zone of the magnetic cell, which is twice as large as the crystal's primitive cell and folds its bands.", "Excitations within a partly filled d shell can absorb light far below this gap.", "That is with the moments along c, and is only an estimate, since a magnet's band edges may be other states in the two methods.", "The remaining notes are on the crystal's structure and ground state.", "r²SCAN+rVV10 can choose the wrong magnetic order, or give one to a crystal that really has none."], "caution": "The crystal's structure or ground state is in some doubt; see the notes after the results.", "structure": {"cell": {"a": 10.702, "b": 10.909, "c": 4.839, "beta": 104.35}, "sites": [["Rb", "2a", 0, 0, 0], ["Cu", "2b", 0, 0.7261, 0.5], ["I", "2b", 0, 0.3881, 0.5], ["Cl", "4c", 0.1307, 0.5772, 0.7695], ["Cl", "4c", 0.1391, 0.2367, 0.7902], ["Cl", "4c", 0.1552, 0.8647, 0.5919]], "relaxed_in": "r²SCAN+rVV10", "starting_structure": "a calculated one from the Alexandria database"}, "values": {"band_gap_eV": 2.75, "gap_type": "indirect", "least_direct_gap_eV": 2.8, "band_gap_with_spin_orbit_eV": 2.74, "sizes_of_the_largest_moments_within_atomic_spheres_μB": {"Cu": 0.63}}, "ground_state": {"method": "r²SCAN+rVV10", "program": "dft", "energy_above_hull_meV_per_atom": 91, "band_gap_eV": 1.21, "band_gap_with_spin_orbit_eV": 1.2, "magnetic_order": "antiferromagnetic", "kind_of_order_is_decided_in_this_method": false}, "notes_on_the_results": {"notes": ["The gap with spin–orbit coupling is HSE06's, less the 0.01 eV that the coupling takes from the gap in r²SCAN+rVV10 on this structure.", "The remaining notes are on the crystal's structure and ground state.", "The crystal's strongest bonds, judged by their lengths, formed layers before its relaxation, and now form a three-dimensional network.", "The magnetic order is undecided, since the lowest states are too close to rank with confidence.", "The gap depends on the order: in r²SCAN+rVV10 and on the same k-points, another state, with a net moment of 1.0 μB per formula unit, has a gap that is 0.10 eV narrower."]}, "run_times": {"this_property": ["HSE06 single point with band energies (18 atoms, 18 k-points, bands at 9 k-points, spin-polarised): 2.1 min on 32 vCPUs (Intel Xeon)."]}}